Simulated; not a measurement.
{"formula": "KCu2NbS4", "space_group": "Ama2", "property": "infrared spectrum", "method": {"name": "r²SCAN, from the harmonic vibrations at Γ and the Born charges", "program": "dft", "known_error": "In our tests of r²SCAN on 200 measured infrared and Raman lines of 41 crystals, half of the frequencies were within 1.6% and nine in ten within 7%, soft ones worst, but no intensity was compared with a measurement."}, "notes": ["By symmetry, the optical modes are 9A2, seen in Raman spectra alone; and 13A1 + 9B1 + 14B2, seen in both Raman and infrared spectra.", "Only a few kinds of bond are examined in naming a mode's motion, so it may also stretch others.", "The lines are at their harmonic, transverse frequencies. Stability away from Γ wasn't calculated. Intensities are areas, averaged over directions and for a mole of the formula as it's written. A relative one has the largest as 100, and is null where symmetry forbids the line. Brackets give the direction of the field that is absorbed. Only the main shares of the kinetic energy are given.", "The remaining notes are on the crystal's structure and ground state.", "r²SCAN puts Cu's and Ag's filled d levels too high, so such a compound's gap is typically 0.6 to 1.1 eV too narrow, and can close."], "caution": "Some of these results are doubtful; see the notes after them.", "values": {"infrared_active_lines": 36, "strongest_line_cm-1": 445, "its_intensity_km_per_mol": 204, "total_intensity_km_per_mol": 1019, "highest_polar_longitudinal_frequency_cm-1": 459, "lines": [{"frequency_cm-1": 41, "symmetry": "B1 (∥ a)", "relative_intensity": 18, "raman_active": true, "kinetic_energy": "K 44%, S 35%, Cu 18%"}, {"frequency_cm-1": 51, "symmetry": "A2", "relative_intensity": null, "raman_active": true, "kinetic_energy": "K 92%"}, {"frequency_cm-1": 54, "symmetry": "B1 (∥ a)", "relative_intensity": 12, "raman_active": true, "kinetic_energy": "K 45%, Cu 32%, S 23%"}, {"frequency_cm-1": 57, "symmetry": "A1 (∥ c)", "relative_intensity": 20, "raman_active": true, "kinetic_energy": "K 89%"}, {"frequency_cm-1": 58, "symmetry": "B2 (∥ b)", "relative_intensity": 2, "raman_active": true, "kinetic_energy": "K 68%"}, {"frequency_cm-1": 60, "symmetry": "B2 (∥ b)", "relative_intensity": 0, "raman_active": true, "kinetic_energy": "K 31%, S 26%, Nb 23%"}, {"frequency_cm-1": 63, "symmetry": "A2", "relative_intensity": null, "raman_active": true, "kinetic_energy": "S 51%, Cu 32%"}, {"frequency_cm-1": 73, "symmetry": "A1 (∥ c)", "relative_intensity": 0, "raman_active": true, "kinetic_energy": "K 68%, Cu 21%"}, {"frequency_cm-1": 81, "symmetry": "B2 (∥ b)", "relative_intensity": 33, "raman_active": true, "kinetic_energy": "K 90%"}, {"frequency_cm-1": 87, "symmetry": "A1 (∥ c)", "relative_intensity": 1, "raman_active": true, "kinetic_energy": "Cu 53%, K 30%"}, {"frequency_cm-1": 91, "symmetry": "A2", "relative_intensity": null, "raman_active": true, "kinetic_energy": "Cu 63%, S 28%"}, {"frequency_cm-1": 93, "symmetry": "A2", "relative_intensity": null, "raman_active": true, "kinetic_energy": "Cu 54%, S 42%"}, {"frequency_cm-1": 95, "symmetry": "B2 (∥ b)", "relative_intensity": 0, "raman_active": true, "kinetic_energy": "Cu 82%, S 17%"}, {"frequency_cm-1": 95, "symmetry": "B1 (∥ a)", "relative_intensity": 0, "raman_active": true, "kinetic_energy": "Cu 65%, S 29%"}, {"frequency_cm-1": 108, "symmetry": "A1 (∥ c)", "relative_intensity": 0, "raman_active": true, "kinetic_energy": "Cu 56%, S 25%, Nb 17%"}, {"frequency_cm-1": 126, "symmetry": "B1 (∥ a)", "relative_intensity": 0, "raman_active": true, "kinetic_energy": "S 67%, Cu 24%"}, {"frequency_cm-1": 132, "symmetry": "B2 (∥ b)", "relative_intensity": 1, "raman_active": true, "kinetic_energy": "Cu 71%, Nb 22%"}, {"frequency_cm-1": 149, "symmetry": "A1 (∥ c)", "relative_intensity": 0, "raman_active": true, "kinetic_energy": "Nb 52%, Cu 29%, S 18%"}, {"frequency_cm-1": 150, "symmetry": "A2", "relative_intensity": null, "raman_active": true, "kinetic_energy": "S 45%, Nb 43%"}, {"frequency_cm-1": 176, "symmetry": "B1 (∥ a)", "relative_intensity": 2, "raman_active": true, "kinetic_energy": "Cu 50%, S 25%, Nb 25%"}, {"frequency_cm-1": 188, "symmetry": "B2 (∥ b)", "relative_intensity": 2, "raman_active": true, "kinetic_energy": "Cu 61%, S 20%, Nb 19%"}, {"frequency_cm-1": 196, "symmetry": "B2 (∥ b)", "relative_intensity": 0, "raman_active": true, "kinetic_energy": "Cu 66%, S 27%"}, {"frequency_cm-1": 197, "symmetry": "B1 (∥ a)", "relative_intensity": 0, "raman_active": true, "kinetic_energy": "S 61%, Cu 39%", "motion": "stretches Cu–S"}, {"frequency_cm-1": 198, "symmetry": "A2", "relative_intensity": null, "raman_active": true, "kinetic_energy": "S 80%, Cu 19%", "motion": "stretches Cu–S"}, {"frequency_cm-1": 199, "symmetry": "A1 (∥ c)", "relative_intensity": 2, "raman_active": true, "kinetic_energy": "Cu 66%, S 23%"}, {"frequency_cm-1": 217, "symmetry": "A1 (∥ c)", "relative_intensity": 0, "raman_active": true, "kinetic_energy": "S 82%"}, {"frequency_cm-1": 218, "symmetry": "B2 (∥ b)", "relative_intensity": 0, "raman_active": true, "kinetic_energy": "S 73%, Cu 21%", "motion": "stretches Cu–S"}, {"frequency_cm-1": 225, "symmetry": "A1 (∥ c)", "relative_intensity": 4, "raman_active": true, "kinetic_energy": "S 84%", "motion": "stretches Cu–S"}, {"frequency_cm-1": 226, "symmetry": "B2 (∥ b)", "relative_intensity": 2, "raman_active": true, "kinetic_energy": "S 74%", "motion": "stretches Cu–S"}, {"frequency_cm-1": 238, "symmetry": "B1 (∥ a)", "relative_intensity": 0, "raman_active": true, "kinetic_energy": "S 81%, Cu 18%", "motion": "stretches Cu–S"}, {"frequency_cm-1": 248, "symmetry": "A2", "relative_intensity": null, "raman_active": true, "kinetic_energy": "S 83%, Cu 16%", "motion": "stretches Cu–S"}, {"frequency_cm-1": 259, "symmetry": "B1 (∥ a)", "relative_intensity": 2, "raman_active": true, "kinetic_energy": "S 79%, Cu 19%", "motion": "stretches Cu–S"}, {"frequency_cm-1": 259, "symmetry": "A1 (∥ c)", "relative_intensity": 5, "raman_active": true, "kinetic_energy": "S 81%", "motion": "stretches Cu–S"}, {"frequency_cm-1": 267, "symmetry": "B2 (∥ b)", "relative_intensity": 0, "raman_active": true, "kinetic_energy": "S 88%", "motion": "stretches Cu–S"}, {"frequency_cm-1": 272, "symmetry": "B2 (∥ b)", "relative_intensity": 0, "raman_active": true, "kinetic_energy": "S 90%", "motion": "stretches Cu–S"}, {"frequency_cm-1": 283, "symmetry": "A2", "relative_intensity": null, "raman_active": true, "kinetic_energy": "S 97%", "motion": "stretches Cu–S"}, {"frequency_cm-1": 285, "symmetry": "A1 (∥ c)", "relative_intensity": 0, "raman_active": true, "kinetic_energy": "S 99%", "motion": "stretches Cu–S"}, {"frequency_cm-1": 408, "symmetry": "A1 (∥ c)", "relative_intensity": 15, "raman_active": true, "kinetic_energy": "S 88%", "motion": "stretches Nb–S"}, {"frequency_cm-1": 409, "symmetry": "B2 (∥ b)", "relative_intensity": 4, "raman_active": true, "kinetic_energy": "S 89%", "motion": "stretches Nb–S"}, {"frequency_cm-1": 424, "symmetry": "B2 (∥ b)", "relative_intensity": 37, "raman_active": true, "kinetic_energy": "S 77%, Nb 21%", "motion": "stretches Nb–S"}, {"frequency_cm-1": 424, "symmetry": "A1 (∥ c)", "relative_intensity": 80, "raman_active": true, "kinetic_energy": "S 77%, Nb 21%", "motion": "stretches Nb–S"}, {"frequency_cm-1": 430, "symmetry": "B1 (∥ a)", "relative_intensity": 93, "raman_active": true, "kinetic_energy": "S 67%, Nb 31%", "motion": "stretches Nb–S"}, {"frequency_cm-1": 431, "symmetry": "A2", "relative_intensity": null, "raman_active": true, "kinetic_energy": "S 67%, Nb 32%", "motion": "stretches Nb–S"}, {"frequency_cm-1": 445, "symmetry": "A1 (∥ c)", "relative_intensity": 100, "raman_active": true, "kinetic_energy": "S 66%, Nb 33%", "motion": "stretches Nb–S"}, {"frequency_cm-1": 445, "symmetry": "B2 (∥ b)", "relative_intensity": 58, "raman_active": true, "kinetic_energy": "S 63%, Nb 35%", "motion": "stretches Nb–S"}]}, "structure": {"cell": {"a": 7.448, "b": 18.413, "c": 5.502}, "sites": [["K", "4b", 0.25, 0.1787, 0], ["Cu", "4a", 0, 0, 0.272], ["Cu", "4b", 0.25, 0.3957, 0.2525], ["Nb", "4b", 0.25, 0.3887, 0.7524], ["S", "4b", 0.25, 0.2917, 0.4938], ["S", "4b", 0.25, 0.494, 0.5174], ["S", "8c", -0.0007, 0.1053, 0.4992]], "relaxed_in": "r²SCAN", "starting_structure": "a calculated one from the Materials Project"}, "ground_state": {"method": "r²SCAN", "program": "dft", "energy_above_hull_meV_per_atom": 0, "magnetic_order": "none"}, "notes_on_the_results": {"notes": ["The second strongest line, at 430 cm⁻¹, is 93% as strong as the strongest, so a small error could make them change places.", "The Born charges, as means over directions and each element's atoms, are 1.47 for K, 0.19 for Cu, 2.22 for Nb and −1.02 for S. A line's dipole needn't follow from the mean Born charges, since their principal values run from −0.23 to 0.48 for Cu, from 1.36 to 3.45 for Nb and from −2.88 to −0.25 for S."]}, "run_times": {"this_property": ["r²SCAN DFPT Γ-point phonons, permittivity and Born charges with their ground state (16 atoms, 48 k-points, further k-points of its own for the field's response): 4.5 min on 4 vCPUs (Intel Xeon Platinum 8488C).", "r²SCAN DFPT Γ-point phonons with their ground state (16 atoms, 162 k-points): 7 s on one H100 GPU.", "Together these used 18 vCPU-minutes and 7 s of an H100."]}}